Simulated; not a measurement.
{"formula": "NaCrVSe4", "space_group": "Pm", "property": "magnetic ground state among collinear orders", "method": {"name": "r²SCAN", "program": "dft", "known_error": "On insulators without a U in our tests, it told rightly whether a magnet has a net moment or is an antiferromagnet in 124 of 135, missed measured ordered moments by 0.4 μB on average, and gave an order to 9 of 22 that really have none. Its competing phases and elements may have used any of our builds. Put on one zero, their energies agreed within 0.13 meV per atom in nine of ten, but about one magnetic run in fifty ended in another state."}, "notes": ["The moments are spins alone, and a site's is that within a sphere whose radius is about 0.4 of its atom's shortest bond.", "A label such as Se1 counts that element's sites, in the structure's order."], "caution": "Some of these results are doubtful; see the notes after them.", "structure": {"cell": {"a": 6.148, "b": 3.633, "c": 7.675, "beta": 110.05}, "sites": [["Na", "1a", 0, 0, 0], ["Cr", "1a", 0.1531, 0, 0.4937], ["V", "1b", 0.7022, 0.5, 0.4952], ["Se", "1a", 0.58, 0, 0.6748], ["Se", "1a", 0.7381, 0, 0.2785], ["Se", "1b", 0.0973, 0.5, 0.7093], ["Se", "1b", 0.2524, 0.5, 0.3065]], "relaxed_in": "r²SCAN", "starting_structure": "a calculated one, made by putting other elements into a structure from the Materials Project or the Crystallography Open Database and relaxing it with the learned potential PET-OMat"}, "values": {"magnetic_order": "ferromagnetic", "kind_of_order_is_decided_in_this_method": false, "net_moment_μB_per_formula_unit": 4.0, "magnetisation_T": 0.29, "site_moments_μB": {"Cr": 2.82, "V": 1.44, "Se1": -0.13, "Se2": -0.16, "Se3": -0.12, "Se4": -0.15}, "list_of_orders": [{"order": "parallel spins", "energy_meV_per_magnetic_atom": 0}, {"order": "spins opposed in none of the Cr–V pairs at 3.32 Å, none at 3.83 Å and all at 7.43 Å", "energy_meV_per_magnetic_atom": 1.2}, {"order": "spins opposed in none of the Cr–V pairs at 3.32 Å, all at 3.83 Å and none at 7.43 Å", "energy_meV_per_magnetic_atom": 30}, {"order": "spins opposed in none of the Cr–V pairs at 3.32 Å, all at 3.83 Å and all at 7.43 Å", "energy_meV_per_magnetic_atom": 31}, {"order": "spins opposed in all of the Cr–V pairs at 3.32 Å, none at 3.83 Å and none at 7.43 Å", "energy_meV_per_magnetic_atom": 55}, {"order": "Cr opposed to V (spins opposed in all of the Cr–V pairs at 3.32 Å, all at 3.83 Å and all at 7.43 Å)", "energy_meV_per_magnetic_atom": 68}]}, "ground_state": {"method": "r²SCAN", "program": "dft", "energy_above_hull_meV_per_atom": 32}, "notes_on_the_results": {"notes": ["By their coarse meshes of k-points, the list's energies can be several meV off.", "The magnetic order is undecided, since the lowest states are too close to rank with confidence. One of them has opposed spins and no net moment, and the values are for another.", "This is the lowest state found from 12 collinear starts. The list's distances and energies, per Cr or V atom, are from rougher runs with fewer k-points, on the structure relaxed from parallel spins. With the full k-points, and relaxed only where that promised a gain, the best other state lies 1.2 meV per Cr or V atom higher. The list leaves out further states, from +53 up.", "Calculated moments can open a gap as narrow as this crystal's in one that is really a metal, as r²SCAN's do in TaSe₂, though a real gap may also be wider."]}}